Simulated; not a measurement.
{"formula": "Ga3AsTeSe2", "space_group": "Cm", "property": "Seebeck coefficient against doping and temperature", "of": {"carriers": "electrons"}, "method": {"name": "Boltzmann equation at a constant relaxation time, on r²SCAN's bands with spin–orbit coupling and without rVV10", "program": "The DFT code and BoltzTraP2 26.3.1", "known_error": "In our tests on 18 doped crystals with gaps under 1 eV in r²SCAN, it missed 76 measured coefficients by 24 μV/K in the median, and nine in ten by under 100."}, "notes": ["The undoped values hang on the gap, and the coefficient above all on the assumption that electrons and holes have the same relaxation time. At 300 K they hold only for a perfect crystal, since a real one's defects can outnumber so few carriers.", "Each mass is that of one parabolic band with as many electrons and the same conductivity or Seebeck coefficient. Those are of the electrons alone, and count the undoped crystal's own among them.", "The values without an axis are for grains of all orientations side by side. In so low a symmetry the axes are the conductivity's principal ones, which are found anew at each doping and temperature.", "While one sign of carrier conducts, the coefficient depends on how the relaxation time changes with energy, and not on its length. The second set of values has scattering in proportion to the density of states, which in doped crystals missed measurements by more, nearly always falling short, and sometimes had the wrong sign.", "Doping only moves the Fermi level in the static crystal's bands, which is crude at 10²¹ per cm³. Phonon drag and polarons are left out, and whether the crystal can be so doped or so heated isn't calculated."], "caution": "Some of these results are doubtful; see the notes after them.", "values": {"net_doping_per_cm3": [1e+18, 1e+19, 1e+20, 1e+21], "seebeck_coefficient_microvolt_per_K": {"300 K": [-226, -81, -43, null], "600 K": [-306, -152, -80, null], "900 K": [-206, -209, -116, null]}, "seebeck_coefficient_with_scattering_by_density_of_states_microvolt_per_K": {"300 K": [-174, -41, 19, null], "600 K": [-252, -86, 15, null], "900 K": [-229, -126, -2, null]}, "seebeck_coefficient_by_axis_microvolt_per_K": {"best conducting": {"300 K": [-226, -82, -50, null], "600 K": [-296, -156, -93, null], "900 K": [-136, -215, -131, null]}, "second": {"300 K": [-228, -83, -40, null], "600 K": [-315, -154, -76, null], "900 K": [-261, -213, -111, null]}, "third": {"300 K": [-222, -75, -24, null], "600 K": [-305, -137, -47, null], "900 K": [-274, -188, -79, null]}}, "conductivity_over_relaxation_time_1e18_per_ohm_m_s": {"300 K": [0.22, 1.9, 12, null], "600 K": [0.21, 1.8, 12, null], "900 K": [0.47, 1.6, 11, null]}, "conductivity_over_relaxation_time_by_axis_1e18_per_ohm_m_s": {"best conducting": {"300 K": [0.26, 2.3, 16, null], "600 K": [0.25, 2.1, 16, null], "900 K": [0.64, 2.0, 15, null]}, "second": {"300 K": [0.25, 2.2, 15, null], "600 K": [0.24, 2.1, 14, null], "900 K": [0.52, 1.9, 13, null]}, "third": {"300 K": [0.15, 1.2, 5.3, null], "600 K": [0.13, 1.1, 4.9, null], "900 K": [0.25, 0.89, 4.5, null]}}, "undoped_seebeck_coefficient_microvolt_per_K": {"300 K": -387, "600 K": -215, "900 K": -165}, "undoped_seebeck_coefficient_with_scattering_by_density_of_states_microvolt_per_K": {"300 K": -712, "600 K": -364, "900 K": -245}, "undoped_seebeck_coefficient_by_axis_microvolt_per_K": {"best conducting": {"300 K": -142, "600 K": -76, "900 K": -66}, "second": {"300 K": -562, "600 K": -317, "900 K": -243}, "third": {"300 K": -702, "600 K": -385, "900 K": -280}}, "undoped_conductivity_over_relaxation_time_1e18_per_ohm_m_s": {"300 K": 0.00034, "600 K": 0.058, "900 K": 0.4}, "undoped_conductivity_over_relaxation_time_by_axis_1e18_per_ohm_m_s": {"best conducting": {"300 K": 0.00049, "600 K": 0.082, "900 K": 0.57}, "second": {"300 K": 0.00035, "600 K": 0.061, "900 K": 0.43}, "third": {"300 K": 0.00019, "600 K": 0.031, "900 K": 0.2}}, "undoped_carriers_of_each_sign_per_cm3": {"300 K": 1200000000000000.0, "600 K": 2.4e+17, "900 K": 1.9e+18}, "fermi_level_above_the_conduction_band_bottom_eV": {"300 K": [0.01, 0.12, 0.4, null], "600 K": [-0.06, 0.1, 0.38, null], "900 K": [-0.08, 0.05, 0.34, null]}, "conductivity_mass_in_electron_masses": {"300 K": [0.13, 0.15, 0.24, null], "600 K": [0.15, 0.16, 0.24, null], "900 K": [0.17, 0.18, 0.26, null]}, "seebeck_mass_in_electron_masses": {"300 K": [0.12, 0.13, 0.31, null], "600 K": [0.13, 0.14, 0.3, null], "900 K": [0.16, 0.17, 0.31, null]}, "highest_power_factor_over_relaxation_time_1e10_W_per_m_K2_s": {"300 K": 2.6, "600 K": 8.6, "900 K": 18}, "doping_at_that_power_factor_per_cm3": {"300 K": 2e+20, "600 K": 2e+20, "900 K": 3e+20}, "seebeck_coefficient_at_that_power_factor_microvolt_per_K": {"300 K": -39, "600 K": -65, "900 K": -91}, "with_a_coefficient_of_at_least_100_microvolt_per_K": {"highest_power_factor_over_relaxation_time_1e10_W_per_m_K2_s": {"300 K": 1.4, "600 K": 4.5, "900 K": 17}, "doping_at_that_power_factor_per_cm3": {"300 K": 4e+18, "600 K": 3e+19, "900 K": 2e+20}, "seebeck_coefficient_at_that_power_factor_microvolt_per_K": {"300 K": -129, "600 K": -101, "900 K": -100}}, "gap_of_these_bands_eV": 0.42}, "structure": {"cell": {"a": 13.237, "b": 3.976, "c": 6.844, "beta": 98.49}, "sites": [["Ga", "2a", 0, 0, 0], ["Ga", "2a", 0.2351, 0, 0.7787], ["Ga", "2a", 0.4878, 0, 0.5057], ["As", "2a", 0.4241, 0, 0.8233], ["Te", "2a", 0.6863, 0, 0.53], ["Se", "2a", 0.1786, 0, 0.0853], ["Se", "2a", 0.9208, 0, 0.3093]], "relaxed_in": "r²SCAN+rVV10", "starting_structure": "a calculated one, made by putting other elements into a structure from the Materials Project or the Crystallography Open Database and relaxing it with the learned potential PET-OMat"}, "ground_state": {"method": "r²SCAN+rVV10", "program": "dft", "energy_above_hull_meV_per_atom": 27, "magnetic_order": "none"}, "notes_on_the_results": {"notes": ["The undoped crystal's own electrons and holes change the coefficient by 10 μV/K or more up to 10¹⁸ per cm³ at 600 K and up to 10¹⁸ at 900 K, and the second set's often at heavier doping and lower temperature too. Those values hang on the gap, and on giving electrons and holes the same relaxation time. r²SCAN usually makes a gap too narrow. HSE06 gives these bands a gap of 0.85 eV.", "The bands have a gap of 0.42 eV, against a gap of 0.47 eV without spin–orbit coupling.", "Within 0.3 eV of their bottom, the conduction bands have minima at Γ (one valley).", "The sums count the calculated bands' states within 1.2 eV of the band edges, with BoltzTraP2's limit on the Fermi function's argument (fd._FD_XMAX) set to 60. For the second set, our script finds the mean squared velocity at each energy in bins of 0.005 meV, on up to eight randomly shifted k-meshes.", "BoltzTraP2 interpolated the bands from 283 k-points that symmetry leaves distinct, and misses further points near the edges by about 1 meV. As a check, the sums were repeated with those further points in the interpolation, with other random shifts. That changes the given tables of Seebeck coefficients and conductivities by 1% or less, with a coefficient's size taken as at least 86 μV/K and at most 500.", "A null Seebeck coefficient at one doping is where the Fermi level would lie over 0.5 eV beyond the gap, which wasn't calculated.", "The highest power factor is sought among the dopings of 10¹⁷ to 10²¹ per cm³ that give the coefficient the carriers' own sign, and leave the Fermi level within 0.5 eV of the gap. At 900 K it is still rising at one of those limits. At 300, 600 and 900 K its coefficient is under 100 μV/K in size, so the carriers' own conduction of heat would leave a poor thermoelectric.", "The remaining notes are on the crystal's structure and ground state.", "In r²SCAN+rVV10, a gap as narrow as this crystal's is often half the real one, or less."]}, "run_times": {"this_property": ["r²SCAN single point, 2 runs (7 atoms): 13 s (60 k-points) and 23 s (240 k-points) on 4 vCPUs (AMD EPYC).", "r²SCAN single point with band energies (7 atoms, 128 k-points, bands at 180 k-points): 13 s on 16 vCPUs (AMD EPYC).", "r²SCAN single point with band energies (7 atoms, 128 k-points, bands at 15 k-points): 15 s on 4 vCPUs (AMD EPYC).", "r²SCAN+SOC single point with band energies, 4 runs (7 atoms, 120 k-points): from 25 s (bands at 22 k-points) to 53 s (bands at 114 k-points) on 16 vCPUs (Intel Xeon), summing to 2.8 min.", "BoltzTraP2, band interpolation and Boltzmann transport, 2 runs (7 atoms, 12 bands): 49 s (283 irreducible k-points) and 53 s (307 irreducible k-points) on 4 vCPUs (AMD EPYC).", "BoltzTraP2, band interpolation and search for valleys (7 atoms, 12 bands, 283 irreducible k-points): 16 s on 4 vCPUs (Intel Xeon).", "Together these used 60 vCPU-minutes."]}}